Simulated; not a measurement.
{"formula": "Rb3La3NpO8", "space_group": "R-3m", "property": "magnetic ground state among collinear orders", "method": {"name": "r²SCAN+U (U = 1 eV on Np)", "program": "dft", "known_error": "Our tests don't give its error for the magnetic order of a compound of Np or Pu, and it can choose the wrong order, or give one to a crystal that really has none."}, "notes": ["The moments are spins alone, and a site's is that within a sphere whose radius is about 0.4 of its atom's shortest bond.", "The values with spin–orbit coupling rest on a further run, with no atom moved and the spins started along c. All the others leave it out. A small change in an actinide's spin doesn't show that the coupling matters little.", "The moments on neptunium are the spins alone, without the orbital moment, which opposes the spin and is usually as large or larger. The real moments on neptunium, and their order, may be quite different, or they may vanish.", "With spin–orbit coupling a gap in r²SCAN+U is usually too narrow, so it needn't be nearer the real one than the gap without."], "caution": "Some of these results are doubtful; see the notes after them.", "values": {"magnetic_order": "ferromagnetic", "kind_of_order_is_decided_in_this_method": false, "net_moment_μB_per_formula_unit": 3.0, "magnetisation_T": 0.11, "site_moments_μB": {"Np": 2.63}, "with_spin_orbit": {"sizes_of_spin_moments_μB": {"Np": 2.48}, "net_spin_moment_μB_per_formula_unit": 2.86}, "without_it_on_the_same_k_points": {"sizes_of_spin_moments_μB": {"Np": 2.63}, "net_spin_moment_μB_per_formula_unit": 3.0}, "list_of_orders": [{"order": "spins opposed in 2/3 of the Np–Np pairs at 7.38 Å and 2/3 at 7.84 Å", "energy_meV_per_magnetic_atom": -0.1}, {"order": "spins opposed in 2/3 of the Np–Np pairs at 7.38 Å and 1/3 at 7.84 Å", "energy_meV_per_magnetic_atom": -0.1}, {"order": "parallel spins", "energy_meV_per_magnetic_atom": 0}, {"order": "spins opposed in none of the Np–Np pairs at 7.38 Å and all at 7.84 Å", "energy_meV_per_magnetic_atom": 0.1}]}, "structure": {"cell": {"a": 7.38, "c": 19.756}, "sites": [["Rb", "9d", 0.5, 0, 0.5], ["La", "9e", 0.5, 0, 0], ["Np", "3a", 0, 0, 0], ["O", "6c", 0, 0, 0.2742], ["O", "18h", 0.155, 0.845, 0.0563]], "relaxed_in": "r²SCAN+U (U = 1 eV on Np)", "starting_structure": "a calculated one from the Alexandria database"}, "ground_state": {"method": "r²SCAN+U", "program": "dft", "energy_above_hull_meV_per_atom": 17}, "notes_on_the_results": {"notes": ["By their coarse meshes of k-points, the list's energies can be several meV off.", "The magnetic order is undecided, since the lowest states are too close to rank with confidence. One of them has opposed spins and no net moment, and the values are for another. The spins lie 7.4 Å or more apart and hardly couple, so they would be paramagnetic at all but the lowest temperatures.", "No state is clearly lower than this one, of those found from five collinear starts. The list's distances and energies, per Np, are from rougher runs with fewer k-points, on the structure relaxed from parallel spins. With the full k-points, and relaxed only where that promised a gain, the best other state lies 0.1 meV per Np lower. That is so slight that parallel spins are shown by convention. The gap depends on the order: in r²SCAN+U and on the same k-points, another state, with opposed spins and no net moment, has a gap that is 0.13 eV wider. The list leaves out the state without moments, which lies at +2271.", "The electrons with a U may settle in several states, and this is the lowest that a search found in this cell. A run that starts from free atoms' orbitals, with high parallel spins, ends instead in another insulating state. That lies 13 meV per atom above the lowest state that a search of the orbitals finds, with both on a starting guess that a learned potential had relaxed and DFT hadn't."]}}